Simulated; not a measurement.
{"formula": "Na3AsS3", "space_group": "P2_13", "property": "point defect", "of": {"defect": "F on S's site"}, "method": {"name": "HSE06 supercell at one k-point, with the atoms held where r²SCAN left them after a search in PBEsol, and corrected for its size", "program": "VASP 6.6.1, with our DFT code for the band gap and the permittivities, and pydefect 0.10.1 for the correction"}, "notes": ["Charges from +1 to −1 were calculated, in a supercell of 56 atoms whose images lie 12.1 Å apart. There, at one mean-value k-point, away from Γ, VASP relaxed eleven defect structures with PBEsol, and then, with r²SCAN, the best at each charge that the defect held. A relaxation stops, often at its first step in the second functional, once it is predicted to gain under 4 meV more in the first or 8 meV in the second, and that gain is counted. One that runs out of steps may have up to 50 meV left. The size correction (after Kumagai and Oba) uses a static permittivity of 9.9.", "Only the nearest neighbours are listed, so longer bonds may be left out.", "The remaining notes are on the crystal's structure and ground state.", "The gap in r²SCAN is typically 20 to 30% too narrow, by our tests."], "caution": "Some of these results are doubtful; see the notes after them.", "values": {"host_band_gap_eV": 3.43, "stable_charges": [1, 0, -1], "transition_levels": [{"charges": "+1/0", "above_valence_band_eV": 1.49, "below_conduction_band_eV": 1.94}, {"charges": "0/-1", "above_valence_band_eV": 2.3, "below_conduction_band_eV": 1.13}]}, "structure": {"cell": {"a": 8.533}, "sites": [["Na", "4a", 0.0814, 0.0814, 0.0814], ["Na", "4a", 0.3115, 0.3115, 0.3115], ["Na", "4a", 0.8183, 0.8183, 0.8183], ["As", "4a", 0.5278, 0.5278, 0.5278], ["S", "12b", 0.0016, 0.2245, 0.3948]], "relaxed_in": "r²SCAN", "starting_structure": "a measured one from the Crystallography Open Database"}, "ground_state": {"method": "r²SCAN", "program": "our DFT code", "energy_above_hull_meV_per_atom": 0, "magnetic_order": "none"}, "notes_on_the_results": {"notes": ["VASP then ran HSE06 on three of the defect's structures and on the perfect cell, with the atoms held. Those are the states that were stable in r²SCAN or might become so, and the hybrid hasn't tested any other charge. The valence-band top is the perfect cell's highest level, moved by r²SCAN's step from its k-point to the true top, and the gap of 3.4 eV is HSE06's by our DFT code.", "As the Fermi level rises through the gap, the defect's charge goes from +1 to 0, then −1. (+1/0) lies 1.49 eV above the valence-band top and 1.94 eV below the conduction-band bottom. (0/−1) lies 2.30 eV above the valence-band top and 1.13 eV below the conduction-band bottom.", "Counting from the valence-band top, the study from r²SCAN's energies, in the same gap, has (+1/0) at 1.39 eV; (0/−1) at 2.30 eV.", "At a charge of +1, it has 1 As at 1.96 Å and 3 Na at 2.35 to 2.97 Å, where S had 1 As at 2.26 Å and 6 Na at 2.83 to 3.13 Å (of which 3 Na are now 3.41 to 3.95 Å away), and lies 0.7 Å off the site. At a charge of 0, with one unpaired electron and 64% of the atoms' spin on one As, it has 5 Na at 2.25 to 2.67 Å, where S had 1 As at 2.26 Å and 6 Na at 2.83 to 3.13 Å (of which 1 Na is now 4.18 Å away and 1 As is now 3.35 Å away), and lies 0.9 Å off the site, and one Na atom has moved 0.8 Å towards the defect's site. At a charge of −1, it has 5 Na at 2.21 to 3.08 Å, where S had 1 As at 2.26 Å and 6 Na at 2.83 to 3.13 Å (of which 1 Na is now 4.02 Å away and 1 As is now 3.68 Å away), and lies 1.0 Å off the site, and one Na atom has moved 1.1 Å towards the defect's site.", "HSE06 often makes so wide a gap too narrow, by a few tenths of an eV or, in the widest, by over 2 eV, so levels may lie further from one edge or both than is given, and one just inside the true gap may be missed.", "The remaining notes are on the crystal's structure and ground state.", "Learned potentials relaxed some other structures of this formula and put them higher, and DFT didn't calculate them, so one may still be lower."], "on_the_method": {"known_error": "Twenty donors' levels were 0.13 eV from measured ones on average, but the eight deeper than 0.1 eV were 0.3 off and the worst 1.2."}}, "run_times": {"this_property": ["Our DFT code, r²SCAN single point (28 atoms, 3×3×3 k-mesh): 9 s on 4 vCPUs (Intel Xeon 6975P-C).", "Our DFT code, HSE06 single point with band energies (28 atoms, 3×3×3 k-mesh, bands at 2 k-points): 3.1 min on 16 vCPUs (Intel Xeon).", "Our DFT code, r²SCAN single point with band energies (28 atoms, 32 k-points, bands at 4 k-points): 14 s on 4 vCPUs (AMD EPYC).", "Our DFT code, r²SCAN DFPT Γ-point phonons, permittivity and Born charges with their ground state (28 atoms, 32 k-points, further k-points of its own for the field's response): 88 s on 16 vCPUs (AMD EPYC).", "pydefect, finite-size charge corrections, 11 runs: 2 to 4 s each on 4 vCPUs, summing to 33 s.", "Its runs, timed or not, include those on the perfect crystal, and the semilocal search for the defect's structures."]}}